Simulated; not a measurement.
{"step": "AlH2(N(CH3)2)* → AlH2* + N(CH3)2*", "face": "η₂-CuAl(001)", "about": "Part of a network of reactions for the thermal atomic layer deposition of CuAl on itself. The slab was cut from the crystal at rev-vdW-DF2's lattice (a = 12.064, b = 4.085, c = 6.914 Å), and is 11.3 Å thick, with its lowest 70% of atoms held and Al and Cu outermost. That cell is monoclinic, with β = 124.9°. In rev-vdW-DF2 it had the lowest surface energy of 43 endings of 6 low-index faces that aren't polar, each in its smallest cell, at chemical potentials midway between those of the film's equilibria with its two neighbouring solids. In rev-vdW-DF2's tests of this slab with Cl, CO and an adatom, a finer k-mesh than the energies' moved an energy of adsorption by up to 0.02 eV (1.6%), a wider cell (where the site was the same) by 0.01 eV (1.1%), and more held layers by 0.05 eV (3.6%), where the percentages are of those energies' mean size. The film is taken to be this form of the crystal, though it may grow in another, or be amorphous.", "method": "Plane-wave PAW DFT in our DFT code. rev-vdW-DF2 made the structures and vibrations, from starts that learned potentials proposed, and r²SCAN+rVV10, optB88-vdW and RPBE are single points on those structures. optB88-vdW is close kin to rev-vdW-DF2, so their agreement shows little, and RPBE has no dispersion, so it binds large fragments too weakly. A star marks what is adsorbed. Each fragment is alone in its cell on a clean face, where a film that grows is crowded and rough. Energies are electronic, with no zero-point energy unless they say so. The slab is Al60Cu55, with its lowest 80 atoms held, in a cell of 1.23 nm² by 27.5 Å, with a dipole correction. Its k-mesh is 2×2 shifted for structures and 3×3 shifted for energies, which are extrapolated from a Gaussian smearing of 0.2 eV. Each energy had a search for lower electronic states. rev-vdW-DF2's also tested for a magnet, and the other methods have spin only where it found one. Wavenumbers are with the slab held still, so by the reduced mass the stretch of a bond to one of its atoms is too low, by up to about half where that atom is much the lighter. Reactants and products are each at their lowest found, and apart, from runs that aren't among those timed here. Free molecules and solids were relaxed in rev-vdW-DF2 too, in cells and meshes of their own, and each method has one cutoff for them and the slab. Atoms count as bonded within 1.22 times the sum of their covalent radii plus 0.1 Å, and hollows of different stacking aren't told apart.", "search": "The learned potential PET-MAD began 18 scans and 40 guesses with the bonds half made, and refined the lowest, which it also tried at 24 other places. Another learned potential climbed from 32 copies of the lowest tops. DFT tried 3 of the lowest paths, and a lower one may exist. Moves between sites and conformers are taken to be faster than the step. One calculator jumped between all these structures, which is the likely cause of any warning on its trajectory's energy.", "known_errors": ["Against 15 barriers of small molecules on Ru, Rh, Ir and NiAl, derived from measurements (three are those of functionals that match molecular beams, one of them RPBE), the mean absolute error was 0.41 eV (46% of the mean size) in rev-vdW-DF2, 0.50 (55%) in r²SCAN+rVV10, 0.35 (39%) in optB88-vdW and 0.16 (18%) in RPBE. On average rev-vdW-DF2 put the 7 from the gas 0.56 eV (77%) too low, the 5 splittings on the surface 0.29 eV (31%) too low and the 3 recombinations 0.28 eV (22%) too high. In rev-vdW-DF2, 29 differences between them of over 0.2 eV (0.87 on average) were 58% off, and 86% had the right sign. So rev-vdW-DF2 missed our pass mark (0.2 eV and 25%, with differences under 50% off and 85% right in sign). RPBE met it. Trends between faces are barely tested. No measured case had a halogen, a precursor or a large ligand, or was on Mo or a silicide.", "In all 26 whole reactions that were checked against tabulated enthalpies (of metal halides, carbonyls and RuO₄), all four methods put the way from the gaseous precursor to the film too far uphill, by a mean 1.6 to 1.9 eV a molecule (47% to 57% of the mean size). Their spread doesn't show this error, and how it's shared among the steps is unknown.", "A random 162 steps were searched again on PET-MAD alone, about three times as hard and from another seed. In rev-vdW-DF2 its top was over 0.1 eV lower (about 14% of a typical barrier) in 24, and that much higher in 11. Only 10 of the lower ones were converged saddles that lead to the products, and those were at most 0.5 eV lower.", "As a test of the program alone, VASP made r²SCAN+rVV10 single points on the same structures for 1099 steps of smaller fragments without spin. Its barriers differed from our DFT code's by a mean 0.004 eV (0.6% of their mean size), and by at most 0.03."], "outcome": "The top is a saddle that was converged on DFT's forces, with a negative curvature along its mode. DFT relaxations from its two sides gave the structures before and after it. Those could stop at 0.05 eV/Å, so either may be a shelf and no true minimum.", "top_above_the_reactants_eV": {"rev-vdW-DF2": 1.07, "r²SCAN+rVV10": 1.27, "optB88-vdW": 1.06, "RPBE": 0.99, "range": "0.28 eV, 26% of their mean size (0.21 eV without RPBE)"}, "top_above_the_free_molecule_eV": {"rev-vdW-DF2": -1.52, "r²SCAN+rVV10": -1.64, "optB88-vdW": -1.57, "RPBE": -0.62, "range": "1.02 eV, 76% of their mean size (0.12 eV without RPBE)", "signs": "agree"}, "reaction_energy_eV": {"rev-vdW-DF2": 0.45, "r²SCAN+rVV10": 0.63, "optB88-vdW": 0.45, "RPBE": 0.42, "range": "0.21 eV, 43% of their mean size (0.18 eV without RPBE)", "signs": "agree"}, "rates": {"about": "By transition-state theory, at kT/h over the highest in free energy of the top and the two sides, with no tunnelling, diffusion or count of equivalent paths. Where two fragments meet, a constant is per site, and is to be multiplied by both coverages. The adsorbate's atoms vibrate harmonically on a rigid slab, with imaginary modes and those under 50 cm⁻¹ raised to that, which understates the entropy of what is loosely bound.", "°C": [200, 300, 400], "forward": {"rev-vdW-DF2_zero_point_change_to_the_top_eV": -0.06, "rev-vdW-DF2_prefactor_over_the_top_at_300_°C_per_s": "8.1e+12", "log10_rate_constant_per_s": {"rev-vdW-DF2": [2.0, 4.0, 5.3], "r²SCAN+rVV10": [0.0, 2.3, 3.9], "optB88-vdW": [2.1, 4.0, 5.4], "RPBE": [2.9, 4.7, 6.0], "range": [2.9, 2.4, 2.1], "range_without_RPBE": [2.1, 1.7, 1.5]}}, "backward": {"rev-vdW-DF2_zero_point_change_to_the_top_eV": -0.01, "rev-vdW-DF2_prefactor_over_the_top_at_300_°C_per_s": "6.2e+12", "log10_rate_constant_per_s": {"rev-vdW-DF2": [6.3, 7.5, 8.3], "r²SCAN+rVV10": [6.2, 7.3, 8.2], "optB88-vdW": [6.3, 7.5, 8.3], "RPBE": [6.8, 7.9, 8.7], "range": [0.6, 0.6, 0.5], "range_without_RPBE": [0.1, 0.2, 0.1]}}, "from_the_gas": {"about": "Of an ideal gas that is trapped at every collision, and then either leaves or takes this step, on 15 sites a nm².", "collisions_per_site_and_s_at_10_Pa": [9400.0, 8600.0, 7900.0], "log10_chance_per_collision": {"rev-vdW-DF2": [0.0, 0.0, 0.0], "r²SCAN+rVV10": [0.0, 0.0, 0.0], "optB88-vdW": [0.0, 0.0, 0.0], "RPBE": [-0.1, -0.4, -0.9], "range": [0.1, 0.4, 0.9], "range_without_RPBE": [0.0, 0.0, 0.0]}}}, "in_rev-vdW-DF2": {"apart": {"AlH2(N(CH3)2)*": "Al to 2 Al and 1 Cu; N to 1 Al; H to 1 Al", "AlH2*": "Al to 3 Al and 2 Cu; H to 1 Al (×2)", "N(CH3)2*": "N to 2 Al"}, "along_the_path": {"before": {"eV_against_the_top_on_the_structures_mesh": -0.88, "parting_Al1–N6_Å": 2.0, "bonded": "Al to 2 Al; N to 1 Al; H to 1 Al"}, "top": {"eV_against_the_top_on_the_structures_mesh": 0.0, "parting_Al1–N6_Å": 3.32, "bonded": "Al to 3 Al and 2 Cu; N to 1 Al; H to 1 Al"}, "after": {"eV_against_the_top_on_the_structures_mesh": -0.04, "parting_Al1–N6_Å": 3.66, "bonded": "Al to 3 Al and 2 Cu; N to 1 Al and 1 Cu; H to 1 Al"}}, "at_the_top": {"bonds_to_the_slab_Å": {"Al1–Al(s)": [2.59, 2.65, 2.93], "Al1–Cu(s)": [2.79, 2.81], "N6–Al(s)": [1.88], "H12–Al(s)": [1.72]}, "own_bonds_Å": {"C2–N6": 1.45, "N6–C7": 1.46, "Al1–H11": 1.6, "Al1–H12": 1.75}, "bader_charge_e": "not given, as its basins were doubtful", "work_function_eV": {"clean": 4.09, "with_it": 4.16}, "d_band_centre_of_the_bonded_atoms_when_clean_eV": -3.68, "largest_move_of_a_slab_atom_Å": 0.43, "wavenumbers_cm-1": "20i 98 120 139 187 214 221 244 264 284 301 349 487 502 610 928 1027 1064 1105 1128 1210 1240 1373 1386 1394 1403 1417 1428 1445 1824 2858 2881 2905 2917 2928 2966", "structure_Å": "Al1 0.00 0.00 1.59; C2 3.39 -1.99 2.59; H3 4.33 -2.03 3.17; H4 3.44 -2.81 1.84; H5 2.56 -2.21 3.28; N6 3.23 -0.70 1.94; C7 3.38 0.36 2.93; H8 2.65 0.25 3.75; H9 3.21 1.35 2.47; H10 4.39 0.34 3.36; H11 0.55 0.26 3.07; H12 -1.38 1.07 1.55; Cu(s) 0.31 0.00 -1.18; Al(s) -1.14 1.77 -0.01; Al(s) 2.54 -0.45 0.21; Cu(s) 1.41 1.85 0.01; Al(s) -0.89 -2.03 0.25"}}, "notes": ["No barrier was sought between the gas and its adsorbed state."], "run_times": ["a search for a fragment's poses with the learned potential PET-MAD (127 atoms): 1,006 s on 16 vCPUs (AMD EPYC).", "a search for a step's saddles with the learned potential PET-MAD (127 atoms): 2,769 s on 16 vCPUs (Intel Xeon).", "rev-vdW-DF2 search for a saddle and its ends in our DFT code, with the learned potential PET-MAD choosing the steps (127 atoms): 1,270 s on 16 vCPUs (AMD EPYC).", "rev-vdW-DF2 relaxation of a slab in our DFT code (115 atoms): 109 s on 16 vCPUs (Intel Xeon).", "rev-vdW-DF2 single point on a slab in our DFT code, with a search for lower electronic states, 3 runs (115 to 127 atoms): 61 to 696 s each on 16 vCPUs (AMD EPYC, Intel Xeon).", "r²SCAN+rVV10 single point on a slab in our DFT code, with a search for lower electronic states, 2 runs (115 to 127 atoms): 171 to 220 s each on 16 vCPUs (AMD EPYC).", "optB88-vdW single point on a slab in our DFT code, with a search for lower electronic states, 2 runs (115 to 127 atoms): 121 to 266 s each on 16 vCPUs (AMD EPYC, Intel Xeon).", "RPBE single point on a slab in our DFT code, with a search for lower electronic states, 2 runs (115 to 127 atoms): 43 to 48 s each on 16 vCPUs (AMD EPYC).", "searches for saddles and their ends with a learned potential, and not DFT (127 atoms): 37 s on one shared H100.", "rev-vdW-DF2 force constants of an adsorbate by finite differences in our DFT code, 2 runs (127 atoms): 954 to 2,941 s each on 16 vCPUs (Intel Xeon)."]}